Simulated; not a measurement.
{"formula": "ZnSiN2", "space_group": "Pna2_1", "property": "relaxed structure and ground state", "method": {"name": "r²SCANh", "program": "dft", "in_general": "The crystal is relaxed with density functional theory in a plane-wave PAW code, using r²SCANh, a hybrid of r²SCAN with a tenth of exact exchange, with spin. DFT starts from a learned potential's guess (PET-MAD or PET-OMat) where that lies near the starting structure, and from the starting structure too where the guess goes far. A few collinear magnetic orders are tried wherever a moment survives, and the relaxation keeps the starting symmetry unless such an order lowers it. All this is at 0 K, for perfectly ordered crystals, without zero-point energy, spin–orbit coupling, a Hubbard U or long-range dispersion forces. Here r²SCAN relaxes each crystal first and searches its magnetic orders. r²SCANh then relaxes it again on a coarser k-mesh, and its energy is corrected to the usual mesh by the change that r²SCAN shows between the two. That leaves an error of about 2 meV per atom in an insulator, and up to 20 in a metal. Where both functionals give a crystal no moments and a gap of over 0.15 eV, and r²SCAN shows that the coarser mesh displaces its structure, that is corrected in the same way."}, "values": {"volume_Å3_per_atom": 10.22, "density_g_per_cm3": 4.93, "formation_energy_eV_per_atom": -0.994, "band_gap_eV": 4.72, "least_direct_gap_eV": 5.03, "magnetic_order": "none"}, "structure": {"cell": {"a": 5.226, "b": 6.247, "c": 5.01}, "sites": [["Zn", "4a", 0.0837, 0.1244, 0], ["Si", "4a", 0.0726, 0.6252, 0.0013], ["N", "4a", 0.0553, 0.5986, 0.3472], ["N", "4a", 0.1078, 0.1521, 0.4062]], "relaxed_in": "r²SCANh", "starting_structure": "a calculated one from the Materials Project", "before_relaxation": {"space_group": "Pna2_1", "cell": {"a": 5.239, "b": 6.252, "c": 5.025}, "sites": [["Zn", "4a", 0.0835, 0.1244, 0], ["Si", "4a", 0.0727, 0.6251, 0.0006], ["N", "4a", 0.0557, 0.5985, 0.3462], ["N", "4a", 0.108, 0.1522, 0.4054]]}}, "notes_on_the_results": {"notes": ["Relaxed ZnSiN₂: space group Pna2_1, 16 atoms in the primitive cell, 10.22 Å³ per atom, 4.93 g/cm³", "Neighbours: Zn has 4 N (1 at 2.03, 1 at 2.04 and 2 at 2.05 Å) [ZnN₄ tetrahedron, angles 105 to 117°]. Si has 4 N (1 at 1.73, 2 at 1.74 and 1 at 1.75 Å) [SiN₄ tetrahedron]. N1 has 2 Si at 1.73 and 1.74 Å (123° apart) and 2 Zn at 2.03 and 2.04 Å. N2 has 2 Si at 1.74 and 1.75 Å (121° apart) and 2 Zn at 2.05 Å. The shortest Zn–Si distance is 2.99 Å, Si–Si 3.04 Å and Zn–Zn 3.05 Å.", "Formation energy: −0.994 eV per atom, from hcp Zn (space group P6_3/mmc), Si (space group Fd-3m) and N₂ molecules.", "Magnetism: no moments.", "r²SCAN had relaxed the crystal to 10.28 Å³ per atom.", "Band gap (r²SCANh): 4.72 eV, indirect, from the zone-boundary point k = (0, 0.5, 0.5) to Γ. The least direct gap is 5.03 eV, at Γ. On this structure r²SCAN's gap is 3.90 eV, and its least direct gap is 4.20 eV. Here k is in the reciprocal axes of the conventional cell."]}, "run_times": {"this_calculation": ["r²SCAN single point, 4 runs (16 atoms): from 5 s (3×3×3 k-mesh) to 28 s (240 k-points) on 4 vCPUs, summing to 68 s.", "r²SCAN relaxation (16 atoms, 72 k-points, 4 steps): 12 s on 4 vCPUs (Intel Xeon 6975P-C).", "r²SCANh relaxation (16 atoms, 3×3×3 k-mesh, 5 steps): 31 s on 16 vCPUs (Intel Xeon Platinum 8488C).", "r²SCAN single point with band energies, 4 runs (16 atoms, 72 k-points): from 7 s (bands at 10 k-points) to 16 s (bands at 93 k-points) on 4 vCPUs (AMD EPYC 9R45), summing to 40 s.", "r²SCANh single point with band energies (16 atoms, 36 k-points, bands at 4 k-points): 39 s on 16 vCPUs (Intel Xeon).", "Together these used 27 vCPU-minutes."]}}